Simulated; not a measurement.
{"material": "amorphous Si₅₀K₃₀Ge₂₀ oxide", "nominal_atomic_percent": {"Ge": 7.84, "K": 11.76, "O": 60.78, "Si": 19.61}, "how_its_cells_were_made": "The learned potential PET-MAD-S 1.6 cooled 6 melts of about 102 atoms (starting temperature 3700 to 4200 K) at 81 to 91 K/ps, with its pressure corrected to DFT's, to 45% of their starting temperature, and then to 300 K in a few ps. VASP, in r²SCAN+rVV10 without spin, then relaxed each glass's atoms and volume at 0 K. Springs kept the hot anions from pairing. So fast a quench leaves more disorder than a real glass has, and the composition may really crystallise or unmix.", "cell": "Number 3 of 6. One cell's values scatter about the glass's.", "atoms_in_the_cell": {"Ge": 8, "K": 12, "O": 62, "Si": 20}, "structure": {"method": "A learned potential's quench, last relaxed in r²SCAN+rVV10 by our DFT code.", "cubic_cell_side_angstrom": 12.071, "positions_angstrom": {"Ge": [[11.66, 1.88, 4.24], [2.6, 6.34, 9.73], [2.47, 5.72, 2.79], [1.71, 11.72, 5.35], [4.51, 2.07, 11.5], [7.33, 7.58, 3.17], [2.29, 3.14, 4.43], [10.56, 9.28, 10.98]], "K": [[7.41, 7.76, 11.02], [3.95, 12.01, 8.09], [7.09, 5.94, 5.86], [1.81, 3.4, 8.43], [1.66, 7.48, 6.17], [8.37, 3.95, 9.2], [5.45, 10.39, 4.76], [1.16, 8.91, 2.08], [10.87, 5.55, 3.52], [11.1, 1.63, 7.61], [5.01, 1.84, 5.29], [7.55, 4.79, 1.34]], "O": [[9.19, 6.21, 0.09], [2.01, 4.78, 1.35], [1.26, 9.96, 8.98], [8.24, 9.03, 2.51], [3.75, 4.99, 9.89], [4.93, 5.63, 0.13], [7.66, 2.34, 4.26], [8.49, 10.89, 7.62], [2.75, 1.75, 3.38], [8.34, 6.23, 3.45], [9.82, 0.36, 0.8], [3.77, 6.8, 2.26], [7.15, 11.26, 10.46], [4.92, 1.72, 1.09], [8.33, 3.73, 6.47], [4.5, 8.25, 0.22], [1.81, 6.4, 11.32], [6.37, 7.18, 1.65], [9.33, 9.59, 0.12], [3.23, 4.48, 3.78], [11.39, 0.96, 2.78], [1.96, 11.86, 10.74], [11.14, 10.92, 7.83], [3.67, 7.8, 9.77], [10.55, 10.43, 2.34], [0.5, 4.08, 11.3], [2.65, 2.91, 6.05], [10.58, 7.92, 1.7], [1.3, 6.67, 3.59], [4.97, 0.64, 10.57], [6.32, 8.06, 4.44], [10.21, 2.95, 0.16], [5.77, 11.31, 0.61], [3.37, 11.88, 5.61], [8.19, 1.56, 11.19], [0.34, 0.83, 5.4], [1.08, 10.31, 6.28], [1.88, 0.49, 1.18], [1.7, 6.15, 8.34], [8.93, 0.21, 3.27], [0.56, 3.31, 3.94], [5.46, 3.38, 10.97], [2.78, 2.19, 11.34], [6.44, 5.62, 9.97], [9.76, 9.31, 9.42], [4.77, 10.09, 10.49], [11.91, 10.38, 11.2], [10.22, 2.63, 4.87], [10.84, 2.99, 9.63], [9.61, 11.88, 9.76], [8.74, 1.07, 6.31], [6.37, 0.54, 2.89], [0.2, 1.57, 11.47], [1.61, 11.36, 3.55], [3.98, 11.69, 2.47], [6.25, 12.07, 6.62], [11.19, 7.7, 11.21], [2.32, 9.41, 11.38], [7.6, 1.08, 8.66], [1.32, 0.33, 7.89], [11.81, 5.89, 0.9], [8.15, 2.16, 1.67]], "Si": [[9.75, 10.72, 8.6], [2.5, 0.33, 2.67], [1.33, 10.39, 10.54], [5.65, 11.32, 11.07], [4.88, 6.93, 1.11], [11.43, 2.93, 11.07], [7.67, 0.22, 7.22], [1.04, 5.28, 0.15], [10.23, 12.01, 2.32], [7.79, 1.32, 3.03], [9.15, 1.78, 0.41], [5.26, 0.28, 1.75], [3.8, 8.85, 10.98], [5.19, 5.01, 10.68], [9.6, 9.22, 1.72], [1.67, 1.03, 11.74], [8.71, 2.53, 5.55], [10.57, 6.83, 0.41], [8.13, 0.42, 10.04], [0.71, 10.96, 7.76]]}}, "density": {"method": "The volume that VASP's r²SCAN+rVV10 gave after the learned potential's quench.", "known_error": "It was 4% from the measured density (root mean square) in 45 oxide glasses and dense films.", "caution": "Some of these results are doubtful; see the notes after them.", "g_per_cm3": 2.46, "notes_on_the_results": {"caution": ["In this cell, 8.3% of the volume lies over 2.2 Å from any atom, where another cell of this glass has 1%. Such holes can put the density, the conductivity and the dielectric constants far under a dense film's."]}}, "thermal_conductivity": {"method": "Calculated by the harmonic theory of Allen and Feldman, in r²SCAN+rVV10 without spin, by our plane-wave PAW DFT code. That relaxed the cell's atoms again at its volume, to 0.003 eV/Å, and found its force constants by perturbation theory, at 500 eV and Γ. They were interpolated to 4×4×4 wavevectors, with the long-ranged forces of the Born charges. A mode's diffusivity sums its couplings to the others by the heat flux, and we gave that sum's delta function a Gaussian's standard deviation of 1.2 meV, which is four spacings of the lower half of the modes. The modes have Bose–Einstein statistics, and the structure is frozen at every temperature. Anharmonicity, the long free paths of sound waves, any electrons' heat and a film's interfaces are left out.", "known_error": "It usually reads low, and it failed its check on films. For about 55 bulk oxide glasses at room temperature, it gave a median 0.8 of the measured value, and 0.65 to 1.1 for eight in ten. About a quarter of those were measured as diffusivities, which we multiplied by our own heat capacities. For 19 oxide and nitride films the median was 0.8 too, but that range was 0.5 to 1.6, and it predicted the changes between one laboratory's films no better than assuming none. In–Zn and In–Ga–Zn oxides read 0.45 to 0.75, and no oxide of Hf or Zr could be checked. Other temperatures are nearly unchecked, and the cold values can be much lower still, as Si₃N₄'s was at 100 K.", "at_300_k_w_per_m_k": 0.541, "along_x_y_and_z_at_300_k_w_per_m_k": [0.622, 0.473, 0.529], "by_temperature_w_per_m_k": {"100 K": 0.333, "150 K": 0.42, "200 K": 0.475, "250 K": 0.513, "300 K": 0.541, "400 K": 0.58, "500 K": 0.604, "600 K": 0.62}}, "dielectric_response": {"method": "Perturbation theory in r²SCAN+rVV10 by our DFT code, on a shifted 2×2×2 mesh, with the ions' part from the harmonic modes at Γ. One soft mode can dominate that part in a cell.", "known_error": "These weren't themselves checked against measurements. In 356 oxide cells both constants were a median 2% above those of a method in VASP, whose static constant erred by about 25% against measured oxides. That one was 1.6 to 1.8 times too high for five of nine films with much La or Zr, and only 0.4 to 0.6 of the four highest measured constants, those of Nb₂O₅, SrTa₂O₆, LaLuO₃ and a bismuth borate.", "electronic_dielectric_constant": 2.2, "static_dielectric_constant": 5.65, "mean_born_charges_e": {"Ge": 2.95, "K": 1.16, "O": -1.59, "Si": 3.05}}, "run_times": ["r²SCAN+rVV10 relaxation, perturbation theory with a field and Allen–Feldman sums in our DFT code (102 atoms): 585 s on 16 vCPUs (AMD EPYC)."]}